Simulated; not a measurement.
{"material": "amorphous SiO₂/largely crystalline HfO₂ with an oxide layer of 75% Ga and 25% C", "family": "dipole layers between amorphous silica and largely crystalline hafnia", "design": {"dopant": "C", "codopant": "Ga", "share": 75}, "added_cations_1e14_per_cm2": {"C": 1.81, "Ga": 5.44}, "method": "Learned potentials made this structure. NEP89 quenched the two films, and PET-MAD relaxed them, and then, with every mass set to 25 u, melted the middle of the stack at 5000 K, held it at 3200 K for 4.5 ps, cooled it to 1400 K in 9 ps and then to 100 K, and relaxed it. r²SCAN at 500 eV (PAW, Γ point, dipole correction) then relaxed it for up to 12 steps, towards 0.12 eV/Å. Atoms tagged 0 stayed where the potentials put them, and those tagged 2 moved as one body. The undoped stacks' and crystalline oxides' values were calculated beforehand in the DFT code, with the same PAW files. A threshold shift is the vacuum step of a blank, which is the same stack with a layer of HfO₂, less this stack's. In trials with C alone, no chain of bonds joined the silica to the hafnia in 12 of 16 cells. The shift of such a cell is that of two separate faces with the oxide between them, and not of a bonded gate stack. About half of the carbon was free CO₂.", "check_against_measurements": "This method missed its check: for six elements, differences between mean shifts were 0.32 V off, where 0.25 was allowed and predicting no change gives 0.44. That supports a large change's direction, and not its size. The other quantities are unchecked. No measured shift was compared for C. No measured shift was compared for Ga.", "limits": "There is no silicon channel, gate metal or fixed charge, and the layer was put at the interface by hand. The potentials have no explicit long-range electrostatics. PET-MAD's energies favour large dipoles more than r²SCAN's do, so it probably exaggerates differences between layers. The slab's free faces can set its gap. The melt's height is fixed by an assumed volume for each oxide, which the added thickness mostly repeats.", "note": "This is one small glass. Its step scatters from glass to glass by 0.6 to 1.2 V, depending on the layer, so only the mean of many is a prediction. A state's shares are as the DFT code divides it among the atoms, and another division would give other shares.", "zero_of_the_shifts": "The blank only adds HfO₂ to HfO₂, which should shift nothing, yet its vacuum step lies 0.26 ± 0.05 V from that of the stack with no layer, for an unknown cause. So the zero of these shifts is unsure by about that much, and those from the blank were mostly more negative than the measured ones.", "threshold_shift_of_all_cells_V": {"mean": 0.051, "standard_error": 0.082, "cells": 126, "mean_from_the_stack_with_no_layer": 0.314}, "r2SCAN": {"vacuum_step_hafnia_less_silica_eV": -2.129, "slab_gap_eV": 3.592, "highest_filled_state_shares": {"O": 0.95, "Si": 0.03, "Hf": 0.0, "Ga": 0.01, "C": 0.0}, "lowest_empty_state_shares": {"O": 0.46, "Si": 0.0, "Hf": 0.48, "Ga": 0.05, "C": 0.0}, "threshold_shift_V": 0.74, "largest_force_left_eV_per_angstrom": 0.12, "dopants": {"C": {"effective_coordination_number": 2.49, "oxygen_bond_angstrom": 1.22, "share_of_its_oxygens_on_Si": 0.2, "share_of_its_oxygens_on_Hf": 0.4}, "Ga": {"effective_coordination_number": 4.14, "oxygen_bond_angstrom": 1.878, "share_of_its_oxygens_on_Si": 0.48, "share_of_its_oxygens_on_Hf": 0.57}}, "Si_O_Si_bridges": 41, "oxygens_on_one_Si": 14, "O_O_bonds": 0}, "structure_from_the_learned_potentials": {"cell_angstrom": [10.5, 10.5, 29.0], "elements": "O O O Si O O Si Si O O O O O O Si O O Si Si O O O Si O O Si Si Si Si O O O Si Si O O O O O O O O O Si O Si O O O O O O Si Si Si O Si O Si O Si O O Si O Si Si O O O O O O O Hf O O O Hf O O O Hf O O O O Hf Hf Hf O Hf Hf Hf O Hf Hf O Hf O Hf Hf O O O Hf Hf O O O O O Hf O O O Hf O O O Hf Hf O Hf O Hf Hf O O O O O O O O O Hf O O O O O O O O Ga O O O O O O Ga O Ga O O O Ga Ga Ga C C O O", "tags": "001010111011001110000110000011110101011110001100110011000111111100001100212122211211121222112121112111212212211112122212222121111112221122221212111111111111111111111", "positions_angstrom": [[1.993, 1.491, 8.854], [4.124, 2.274, 7.458], [2.21, 1.348, 12.013], [9.264, 4.665, 5.933], [8.572, 8.966, 10.073], [5.684, 2.677, 5.426], [4.538, 9.7, 9.518], [4.146, 4.048, 11.14], [8.091, 0.946, 10.182], [8.797, 4.752, 7.488], [9.679, 7.87, 12.531], [1.544, 5.937, 9.691], [2.145, 7.383, 7.918], [10.11, 0.345, 8.61], [6.016, 5.683, 9.778], [1.819, 7.544, 12.242], [3.478, 3.544, 9.738], [0.971, 0.713, 7.847], [4.201, 2.12, 5.852], [4.209, 0.537, 5.49], [8.827, 8.846, 5.943], [4.283, 2.724, 12.069], [8.678, 10.325, 9.196], [0.707, 1.694, 6.564], [6.186, 9.282, 5.922], [2.077, 8.446, 6.685], [9.853, 7.606, 6.253], [4.667, 9.713, 6.31], [7.441, 1.591, 13.815], [5.629, 4.672, 10.996], [0.082, 6.004, 15.484], [4.724, 6.349, 9.132], [0.854, 7.152, 8.882], [1.249, 5.053, 14.97], [7.365, 2.613, 7.557], [6.584, 4.747, 8.628], [4.688, 10.034, 7.899], [4.273, 0.578, 10.402], [4.265, 7.476, 13.204], [0.519, 8.194, 10.072], [4.402, 0.185, 13.057], [10.065, 7.369, 7.879], [2.804, 2.816, 5.279], [7.881, 3.848, 8.475], [5.972, 9.132, 9.989], [8.582, 2.213, 11.042], [1.689, 9.894, 7.29], [1.978, 3.761, 7.556], [2.426, 5.722, 14.093], [7.144, 6.748, 10.221], [3.549, 8.567, 6.01], [7.71, 10.076, 7.946], [3.811, 1.157, 11.85], [2.96, 6.566, 12.84], [2.926, 2.761, 8.425], [8.186, 3.61, 5.26], [1.425, 3.113, 6.17], [3.394, 8.658, 9.968], [0.685, 0.952, 12.309], [7.714, 10.496, 13.591], [7.2, 8.308, 10.627], [0.652, 3.77, 14.24], [7.608, 2.351, 12.339], [0.474, 8.326, 11.696], [9.304, 6.249, 5.517], [7.235, 2.443, 5.935], [7.643, 9.903, 6.336], [7.726, 0.898, 5.644], [8.516, 3.431, 9.927], [3.331, 5.425, 11.674], [0.268, 4.088, 5.6], [0.856, 7.983, 5.701], [8.324, 4.882, 23.687], [7.113, 7.968, 19.577], [1.78, 3.129, 23.311], [0.19, 1.53, 16.463], [8.322, 1.383, 23.683], [0.308, 10.13, 21.926], [9.695, 8.38, 22.212], [1.888, 1.807, 19.071], [3.43, 6.723, 18.482], [0.306, 3.132, 21.924], [5.582, 8.922, 13.531], [5.991, 1.705, 14.568], [4.899, 4.739, 20.068], [3.031, 10.137, 21.728], [8.59, 7.412, 17.343], [1.781, 10.13, 23.314], [1.781, 6.629, 23.307], [7.031, 6.63, 23.315], [1.842, 4.69, 19.881], [0.39, 0.831, 18.318], [4.447, 8.382, 22.21], [4.287, 10.288, 19.505], [3.075, 8.382, 23.68], [0.077, 7.631, 16.636], [8.111, 9.772, 19.603], [7.193, 8.221, 14.799], [7.028, 3.129, 23.312], [7.739, 10.09, 17.45], [3.149, 3.233, 19.555], [1.943, 6.55, 19.686], [0.632, 1.381, 23.74], [4.851, 0.814, 17.287], [3.075, 4.879, 23.678], [9.694, 1.38, 22.212], [7.106, 3.905, 19.926], [5.884, 8.384, 23.74], [5.557, 3.129, 21.922], [5.5, 7.826, 17.352], [4.332, 1.661, 20.161], [7.082, 2.624, 18.536], [4.321, 0.933, 15.308], [3.033, 6.632, 21.724], [2.034, 7.615, 16.197], [5.559, 6.632, 21.925], [4.442, 1.379, 22.212], [0.634, 4.883, 23.737], [6.284, 0.096, 19.471], [8.282, 10.13, 21.729], [7.03, 10.13, 23.312], [9.693, 4.881, 22.212], [8.325, 8.38, 23.685], [5.392, 6.817, 19.144], [0.634, 8.378, 23.738], [8.749, 6.676, 19.303], [3.545, 8.62, 16.728], [10.019, 9.005, 15.114], [8.934, 4.252, 16.93], [9.462, 0.877, 19.688], [9.019, 4.806, 20.103], [8.281, 6.63, 21.729], [0.309, 6.63, 21.918], [5.883, 4.88, 23.737], [3.658, 3.587, 17.589], [2.569, 10.322, 15.634], [4.446, 4.88, 22.208], [5.881, 1.38, 23.738], [3.028, 3.126, 21.725], [3.074, 1.382, 23.688], [9.558, 8.409, 20.137], [8.279, 3.134, 21.728], [2.943, 9.574, 18.319], [5.561, 10.131, 21.919], [3.263, 2.767, 15.564], [6.58, 1.031, 17.824], [7.022, 8.413, 12.228], [10.118, 1.952, 11.583], [0.532, 9.932, 11.874], [0.31, 6.747, 18.57], [0.399, 0.982, 13.931], [4.535, 8.393, 20.175], [7.163, 8.42, 16.64], [6.991, 5.557, 18.812], [10.185, 2.446, 14.912], [4.93, 9.448, 15.367], [7.077, 5.043, 15.792], [2.098, 4.511, 16.36], [8.671, 8.844, 13.733], [0.732, 10.367, 15.517], [3.168, 6.84, 9.778], [3.02, 3.6, 16.486], [8.005, 4.636, 16.346], [0.391, 9.565, 17.496], [8.42, 2.352, 14.848]]}, "structure_after_r2SCAN": {"cell_angstrom": [10.5, 10.5, 29.0], "elements": "O O O Si O O Si Si O O O O O O Si O O Si Si O O O Si O O Si Si Si Si O O O Si Si O O O O O O O O O Si O Si O O O O O O Si Si Si O Si O Si O Si O O Si O Si Si O O O O O O O Hf O O O Hf O O O Hf O O O O Hf Hf Hf O Hf Hf Hf O Hf Hf O Hf O Hf Hf O O O Hf Hf O O O O O Hf O O O Hf O O O Hf Hf O Hf O Hf Hf O O O O O O O O O Hf O O O O O O O O Ga O O O O O O Ga O Ga O O O Ga Ga Ga C C O O", "tags": "001010111011001110000110000011110101011110001100110011000111111100001100212122211211121222112121112111212212211112122212222121111112221122221212111111111111111111111", "positions_angstrom": [[1.993, 1.491, 8.854], [4.124, 2.274, 7.458], [2.256, 1.407, 11.869], [9.264, 4.665, 5.933], [8.607, 9.002, 10.057], [5.684, 2.677, 5.426], [4.56, 9.718, 9.502], [4.183, 4.122, 11.082], [8.08, 0.988, 10.165], [8.797, 4.752, 7.488], [9.728, 7.857, 12.416], [1.541, 5.945, 9.693], [2.145, 7.383, 7.918], [10.11, 0.345, 8.61], [6.026, 5.725, 9.7], [1.884, 7.61, 12.204], [3.493, 3.574, 9.714], [0.971, 0.713, 7.847], [4.201, 2.12, 5.852], [4.209, 0.537, 5.49], [8.827, 8.846, 5.943], [4.319, 2.806, 12.025], [8.674, 10.36, 9.184], [0.707, 1.694, 6.564], [6.186, 9.282, 5.922], [2.077, 8.446, 6.685], [9.853, 7.606, 6.253], [4.667, 9.713, 6.31], [7.553, 1.676, 13.751], [5.667, 4.731, 10.942], [0.205, 6.175, 15.237], [4.731, 6.384, 9.059], [0.854, 7.152, 8.882], [1.349, 5.17, 14.801], [7.365, 2.613, 7.557], [6.577, 4.744, 8.584], [4.688, 10.034, 7.899], [4.322, 0.639, 10.322], [4.364, 7.591, 13.081], [0.584, 8.254, 10.028], [4.459, 0.328, 12.967], [10.065, 7.369, 7.879], [2.804, 2.816, 5.279], [7.881, 3.848, 8.475], [5.991, 9.174, 10.011], [8.634, 2.256, 10.989], [1.689, 9.894, 7.29], [1.978, 3.761, 7.556], [2.607, 5.791, 14.011], [7.166, 6.784, 10.118], [3.549, 8.567, 6.01], [7.71, 10.076, 7.946], [3.852, 1.253, 11.739], [3.067, 6.668, 12.756], [2.926, 2.761, 8.425], [8.186, 3.61, 5.26], [1.425, 3.113, 6.17], [3.429, 8.676, 9.97], [0.741, 1.012, 12.202], [7.732, 10.587, 13.427], [7.236, 8.324, 10.572], [0.725, 3.905, 14.064], [7.724, 2.476, 12.313], [0.534, 8.365, 11.645], [9.304, 6.249, 5.517], [7.235, 2.443, 5.935], [7.643, 9.903, 6.336], [7.726, 0.898, 5.644], [8.555, 3.478, 9.903], [3.39, 5.525, 11.578], [0.268, 4.088, 5.6], [0.856, 7.983, 5.701], [8.53, 5.387, 23.389], [7.295, 8.449, 19.326], [1.986, 3.634, 23.013], [0.463, 1.744, 16.36], [8.528, 1.888, 23.384], [0.514, 10.635, 21.627], [9.9, 8.884, 21.914], [2.211, 2.236, 18.802], [3.517, 7.295, 18.301], [0.512, 3.636, 21.625], [5.655, 9.047, 13.435], [6.114, 1.828, 14.51], [5.03, 5.227, 19.796], [3.237, 10.642, 21.429], [8.686, 7.734, 17.089], [1.986, 10.635, 23.015], [1.986, 7.134, 23.008], [7.237, 7.135, 23.016], [2.019, 5.17, 19.654], [0.889, 0.922, 18.12], [4.652, 8.887, 21.911], [4.424, 10.863, 19.144], [3.28, 8.887, 23.381], [0.152, 7.824, 16.327], [8.317, 10.256, 19.272], [7.23, 8.367, 14.669], [7.233, 3.634, 23.013], [7.835, 10.462, 17.136], [3.345, 3.734, 19.273], [2.005, 7.022, 19.476], [0.838, 1.886, 23.441], [4.927, 1.043, 17.127], [3.281, 5.384, 23.379], [9.9, 1.885, 21.913], [7.286, 4.328, 19.615], [6.089, 8.889, 23.441], [5.762, 3.634, 21.623], [5.607, 8.203, 17.191], [4.602, 2.197, 19.877], [7.191, 3.057, 18.213], [4.354, 1.119, 15.074], [3.239, 7.137, 21.425], [2.154, 7.871, 15.974], [5.765, 7.137, 21.626], [4.648, 1.884, 21.913], [0.839, 5.388, 23.439], [6.494, 0.587, 19.204], [8.488, 10.636, 21.43], [7.236, 10.635, 23.013], [9.898, 5.386, 21.914], [8.531, 8.885, 23.387], [5.544, 7.306, 18.973], [0.84, 8.882, 23.44], [8.899, 7.121, 19.055], [3.551, 8.912, 16.662], [10.079, 9.156, 14.823], [9.051, 4.491, 16.617], [9.824, 1.196, 19.327], [9.198, 5.258, 19.822], [8.487, 7.135, 21.431], [0.515, 7.135, 21.619], [6.088, 5.385, 23.438], [3.929, 3.981, 17.3], [2.626, 10.556, 15.492], [4.651, 5.385, 21.909], [6.086, 1.885, 23.44], [3.234, 3.631, 21.426], [3.279, 1.887, 23.389], [9.772, 8.87, 19.845], [8.484, 3.639, 21.429], [2.813, 10.089, 18.2], [5.767, 10.636, 21.62], [3.398, 2.982, 15.386], [6.716, 1.436, 17.503], [7.111, 8.413, 12.178], [10.181, 1.972, 11.438], [0.58, 9.967, 11.871], [0.413, 7.079, 18.31], [0.477, 1.146, 13.811], [4.723, 8.978, 19.869], [7.251, 8.766, 16.453], [7.13, 6.011, 18.602], [10.313, 2.604, 14.851], [4.958, 9.644, 15.236], [7.093, 5.083, 15.516], [2.141, 4.638, 16.219], [8.688, 8.906, 13.515], [0.768, 10.524, 15.341], [3.178, 6.861, 9.733], [3.173, 3.847, 16.281], [8.07, 4.78, 16.057], [0.431, 9.742, 17.146], [8.556, 2.341, 14.824]]}, "run_times": ["melt and quench of 2 cells with the learned potential PET-MAD, 64 runs (165 atoms): 2,053 to 5,381 s each on 4 vCPUs (AMD EPYC, Intel Xeon).", "r²SCAN relaxation, 126 runs (165 atoms): 139 to 1,157 s each on 16 vCPUs (AMD EPYC, Intel Xeon).", "HSE06 single point, 4 runs (165 atoms): 400 to 751 s each on 16 vCPUs (AMD EPYC, Intel Xeon)."]}